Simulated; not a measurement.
{"formula": "CaHgF5", "space_group": "C2/c", "property": "altermagnetism and spin splitting", "method": {"name": "r²SCAN", "program": "dft", "known_error": "Its classing of a given order agreed with a second analysis for all 137 antiferromagnets in our tests, so it is as sure as the calculated order and structure."}, "notes": ["The values leave out spin–orbit coupling.", "The remaining notes are on the crystal's structure and ground state.", "r²SCAN can choose the wrong magnetic order, or give one to a crystal that really has none."], "caution": "The crystal's structure or ground state is in some doubt; see the notes after the results.", "structure": {"cell": {"a": 9.455, "b": 6.867, "c": 8.189, "beta": 115.65}, "sites": [["Ca", "4e", 0, 0.4644, 0.25], ["Hg", "4a", 0, 0, 0], ["F", "4e", 0, 0.1384, 0.25], ["F", "8f", 0.0059, 0.3167, 0.9663], ["F", "8f", 0.2382, 0.0124, 0.6243]], "relaxed_in": "r²SCAN", "starting_structure": "a calculated one from the Alexandria database"}, "values": {"is_altermagnet": false, "largest_spin_moment_within_a_sphere_μB": 0.33, "best_other_order_less_best_altermagnet_meV_per_magnetic_atom": -8.4}, "ground_state": {"method": "r²SCAN", "program": "dft", "energy_above_hull_meV_per_atom": 84, "magnetic_order": "antiferromagnetic"}, "notes_on_the_results": {"notes": ["In the calculated order, spins are parallel out to 4.09 Å, and opposed in half of the Hg–Hg pairs at 5.84 Å and in all at 6.87 Å. The real crystal's pattern can be another.", "It isn't an altermagnet, since a translation takes one spin's atoms to the other's, which makes the two spins' bands the same at every k-point. Of the orders that were searched, the best altermagnet lies 8.4 meV per Hg higher. That compares the best order of each sort on the structure and k-points of the search's rougher runs, and so leaves out what each gains by relaxing.", "The remaining notes are on the crystal's structure and ground state.", "In r²SCAN, a gap as narrow as this crystal's is often half the real one, or less."]}}